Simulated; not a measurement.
{"formula": "Fr4NpF10", "space_group": "I4/m", "property": "magnetic ground state among collinear orders", "method": {"name": "r²SCAN+U (U = 1 eV on Np)", "program": "dft", "known_error": "Our tests don't give its error for the magnetic order of a compound of Np or Pu, and it can choose the wrong order, or give one to a crystal that really has none."}, "notes": ["The moments are spins alone, and a site's is that within a sphere whose radius is about 0.4 of its atom's shortest bond.", "The values with spin–orbit coupling rest on a further run, with no atom moved and the spins started along c. All the others leave it out. A small change in an actinide's spin doesn't show that the coupling matters little.", "Nearly all the compounds of Fr from which the hull is built are copies of like elements' compounds, so a missing competing phase is likelier than usual.", "The moments on neptunium are the spins alone, without the orbital moment, which opposes the spin and is usually as large or larger. The real moments on neptunium, and their order, may be quite different, or they may vanish.", "With spin–orbit coupling a gap in r²SCAN+U is usually too narrow, so it needn't be nearer the real one than the gap without."], "caution": "Some of these results are doubtful; see the notes after them.", "values": {"magnetic_order": "ferromagnetic", "kind_of_order_is_decided_in_this_method": false, "net_moment_μB_per_formula_unit": 1.0, "magnetisation_T": 0.031, "site_moments_μB": {"Np": 1.01}, "with_spin_orbit": {"sizes_of_spin_moments_μB": {"Np": 0.91}, "net_spin_moment_μB_per_formula_unit": 0.91}, "without_it_on_the_same_k_points": {"sizes_of_spin_moments_μB": {"Np": 1.01}, "net_spin_moment_μB_per_formula_unit": 1.0}, "list_of_orders": [{"order": "parallel spins", "energy_meV_per_magnetic_atom": 0}, {"order": "spins opposed in none of the Np–Np pairs at 6.89 Å and all at 8.12 Å", "energy_meV_per_magnetic_atom": 0.1}, {"order": "spins opposed in all of the Np–Np pairs at 6.89 Å and half at 8.12 Å", "energy_meV_per_magnetic_atom": 0.1}, {"order": "spins opposed in none of the Np–Np pairs at 6.89 Å and half at 8.12 Å", "energy_meV_per_magnetic_atom": 0.1}]}, "structure": {"cell": {"a": 10.394, "c": 6.893}, "sites": [["Fr", "8h", 0.1966, 0.4046, 0], ["Np", "2a", 0, 0, 0], ["F", "4d", 0, 0.5, 0.25], ["F", "16i", 0.0783, 0.1473, 0.1776]], "relaxed_in": "r²SCAN+U (U = 1 eV on Np)", "starting_structure": "a guess, made by putting other elements into another crystal's structure, with its cell estimated from like compounds, by learned potentials and a fit to DFT's volumes"}, "ground_state": {"method": "r²SCAN+U", "program": "dft", "energy_above_hull_meV_per_atom": 0}, "notes_on_the_results": {"notes": ["By their coarse meshes of k-points, the list's energies can be several meV off.", "The lowest orders that were compared lie within 1 meV per magnetic atom of each other, so in this method the crystal would order only below about 10 K, if at all, unless other pairs of spins couple more strongly.", "The magnetic order is undecided, since the lowest states are too close to rank with confidence. One of them has opposed spins and no net moment, and the values are for another.", "This is the lowest state found from five collinear starts. The list's distances and energies, per Np, are from rougher runs with fewer k-points, on the structure relaxed from parallel spins. With the full k-points, and relaxed only where that promised a gain, the best other state lies 0.1 meV per Np higher. The list leaves out the state without moments, which lies at +964.", "The electrons with a U may settle in several states, and this is the lowest that a search found in this cell."]}}